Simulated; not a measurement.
{"formula": "Mg8PdIn2", "space_group": "Immm", "property": "optical response and colour of a metal", "method": {"name": "r²SCAN", "program": "dft", "known_error": "In our tests on 21 metals, its reflectance near 633 nm missed the measured one by 4 percentage points in the median, but by 19 to 28 in copper, TiN and AuAl₂, and in an earlier test by 38 in VN."}, "notes": ["The spectrum is that of independent particles, without local fields or spin–orbit coupling. The free electrons' damping isn't calculated, but taken as 0.1 eV. The transitions between bands are smeared by 0.1 eV, and their lifetimes, which would smooth peaks and dips, are left out.", "A reflectance is a flat surface's at normal incidence, and the colour is that of its mirror reflection in daylight. They and ε are means over polarisations. The film is free-standing and has that mean ε, and the sunlight is AM1.5G. The sphere is far smaller than the wavelength, and a value for a range is a mean over photon energy.", "The lowest plasmon is taken as the first energy at which ε₁ rises through zero with an ε₂ under 2, or under 5 if that zero is sharp. The strongest peak of energy loss can lie far higher. Over 8 eV ε₁ often grazes zero, so the plasmon can be many eV wide, and another zero could have counted. Its energy hasn't been tested against measurement."], "caution": "The crystal's structure or ground state is in some doubt; see the notes after the results.", "values": {"unscreened_plasma_energy_of_free_electrons_eV": 5.54, "least_unscreened_plasma_energy_over_polarisations_eV": 5.32, "polarisation_of_plasmon_and_onset": "none, as they are those of the mean ε", "lowest_plasmon_eV": 11.37, "interband_onset_eV": null, "reflectance_percent": {"450 nm": 77, "550 nm": 76, "633 nm": 75, "650 nm": 74}, "permittivity_at_633_nm": {"ε1": -22, "ε2": 33}, "interband_ε2": {"0.5 eV": 63, "0.75 eV": 30, "1 eV": 27, "1.25 eV": 37, "1.5 eV": 46, "2 eV": 30, "3 eV": 8.2, "5 eV": 2.1}, "plasmonic_quality_−ε1/ε2_at_633_nm": 0.68, "colour_CIELAB": {"L*": 90, "a*": 0, "b*": -1, "C*": 1}, "sunlight_absorbed_by_an_opaque_piece_percent": 27, "daylight_through_a_10_nm_film_percent": 14, "width_of_hyperbolic_range_eV": 0.0, "absorption_of_a_small_sphere_in_water_um2_per_um3": {"400 to 700 nm": 8.9, "700 to 1350 nm": 3.5}, "mean_interband_ε2_from_800_to_2500_nm": 37}, "structure": {"cell": {"a": 4.847, "b": 6.744, "c": 14.391}, "sites": [["Mg", "4g", 0, 0.2367, 0], ["Mg", "4i", 0, 0, 0.1797], ["Mg", "8l", 0, 0.2399, 0.3649], ["Pd", "2b", 0, 0.5, 0.5], ["In", "4j", 0.5, 0, 0.3198]], "relaxed_in": "r²SCAN", "starting_structure": "a calculated one from the Alexandria database"}, "ground_state": {"method": "r²SCAN", "program": "dft", "energy_above_hull_meV_per_atom": 16, "magnetic_order": "none"}, "notes_on_the_results": {"notes": ["The free electrons' plasma energy is 5.54 eV (5.8 along a, 5.3 along b and 5.5 along c). The mean ε₁ first rises through zero at 1.16 eV, but with an ε₂ of 32 that is too damped to count as a plasmon. The lowest zero that is sharp, or has little loss, is the plasmon at 11.37 eV.", "Up to 8 eV, the mean ε₂ of the transitions between bands has a local peak of 46 at 1.5 eV. It is already over 1 at 0.3 eV, the lowest energy that is looked at, so no onset is given. A clear window, in which it stays under 1 just above the plasmon, is looked for only where the plasmon lies under 5 eV.", "The absorption of a small sphere of it in water has no strong, clear peak between 0.5 and 5 eV, but rises to 192 μm² per μm³ by 5 eV. The sphere's plasmon needs ε₁ near −3.5 and a small ε₂.", "From 1.32 eV to 1.52 eV, ε₁ is negative for one polarisation and positive for another, and that is the widest of several such stretches. But to count as hyperbolic it has to be larger in size than ε₂ in both, and no such range is 0.05 eV wide. Within that stretch it comes nearest at 1.39 eV, where ε is 6.7 + 40i along a, 0.26 + 50i along b and −9.5 + 52i along c.", "The remaining notes are on the crystal's structure and ground state.", "Another structure of this formula, one from Alexandria in space group I4/mmm, lies 12 meV per atom below the crystal."]}, "run_times": {"this_property": ["r²SCAN single point with independent-particle optics (11 atoms, 243 k-points, 136 bands, k·p interpolation between the k-points): 1.9 min on 4 vCPUs (AMD EPYC)."]}}